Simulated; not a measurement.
{"formula": "TaNb3Ga2C2", "space_group": "P3m1", "property": "electric field gradients and quadrupole couplings", "method": {"name": "r²SCAN", "program": "dft", "known_error": "In our tests on 74 crystals, 83 quadrupole couplings of various elements lay typically 10% from the measured ones, and within 25% four times in five, though small ones can be far off."}, "notes": ["The gradients are for atoms at rest. Vzz is the tensor's principal value of largest size. A coupling is the size of eQVzz/h, for the isotope's tabulated quadrupole moment Q (Stone, IAEA, INDC(NDS)-0833, 2021). A site's number counts its element's sites in the structure's order.", "Spin–orbit coupling is left out, which can move the gradients at and beside Ta. In our tests it moved some heavy elements' by next to nothing, and Bi's in Bi₂Se₃ by over half."], "structure": {"cell": {"a": 3.13, "c": 13.559}, "sites": [["Ta", "1a", 0, 0, 0], ["Nb", "1a", 0, 0, 0.3186], ["Nb", "1b", "1/3", "2/3", 0.4993], ["Nb", "1b", "1/3", "2/3", 0.8197], ["Ga", "1a", 0, 0, 0.6595], ["Ga", "1b", "1/3", "2/3", 0.1592], ["C", "1c", "2/3", "1/3", 0.409], ["C", "1c", "2/3", "1/3", 0.9111]], "relaxed_in": "r²SCAN", "starting_structure": "a calculated one, made by putting other elements into a structure from the Materials Project or the Crystallography Open Database and relaxing it with the learned potential PET-OMat"}, "values": {"sites": {"Ta": {"Vzz_1e21_V_per_m2": 8.18, "asymmetry": 0.0, "isotope": "181Ta", "quadrupole_coupling_size_MHz": 627, "highest_NQR_line_MHz": 134}, "Nb1": {"Vzz_1e21_V_per_m2": 3.36, "asymmetry": 0.0, "isotope": "93Nb", "quadrupole_coupling_size_MHz": 26.0, "highest_NQR_line_MHz": 4.33}, "Nb2": {"Vzz_1e21_V_per_m2": 3.42, "asymmetry": 0.0, "isotope": "93Nb", "quadrupole_coupling_size_MHz": 26.5, "highest_NQR_line_MHz": 4.41}, "Nb3": {"Vzz_1e21_V_per_m2": 3.2, "asymmetry": 0.0, "isotope": "93Nb", "quadrupole_coupling_size_MHz": 24.8, "highest_NQR_line_MHz": 4.13}, "Ga1": {"Vzz_1e21_V_per_m2": -13.7, "asymmetry": 0.0, "Vzz_axis": "along c", "isotope": "69Ga", "quadrupole_coupling_size_MHz": 56.6, "highest_NQR_line_MHz": 28.3}, "Ga2": {"Vzz_1e21_V_per_m2": -13.2, "asymmetry": 0.0, "Vzz_axis": "along c", "isotope": "69Ga", "quadrupole_coupling_size_MHz": 54.7, "highest_NQR_line_MHz": 27.4}, "C1": {"Vzz_1e21_V_per_m2": 0.11, "asymmetry": 0.0}, "C2": {"Vzz_1e21_V_per_m2": 0.12, "asymmetry": 0.0}}}, "ground_state": {"method": "r²SCAN", "program": "dft", "energy_above_hull_meV_per_atom": 6, "magnetic_order": "none"}, "notes_on_the_results": {"notes": ["By Löwdin's projections, Ga1's p orbital along the axis of Vzz holds 0.98 electrons, and the two across it 0.63 each on average; Ga2's p orbital along the axis of Vzz holds 0.99 electrons, and the two across it 0.65 each on average. These counts move charge from anions to cations, so they compare only between sites with like neighbours, and to about 0.03 electron. In our tests such counts followed large changes of a gradient, but not always those of about 10%.", "At Ta, Nb1, Nb2, Nb3, C1 and C2, a coarser mesh of k-points may change the gradient by up to a quarter, or by 0.04 × 10²¹ V/m² where it is small."]}, "run_times": {"this_property": ["r²SCAN single point with electric field gradients, 2 runs (8 atoms): 14 s (2,000 k-points) and 22 s (3,528 k-points) on 16 vCPUs (AMD EPYC).", "r²SCAN single point (8 atoms, 972 k-points): 27 s on 4 vCPUs (AMD EPYC).", "Together these used 11 vCPU-minutes."]}}